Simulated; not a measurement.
{"formula": "BaSn3", "space_group": "R-3m", "property": "electric field gradients and quadrupole couplings", "method": {"name": "r²SCAN", "program": "dft", "known_error": "In our tests on 74 crystals, 83 quadrupole couplings of various elements lay typically 10% from the measured ones, and within 25% four times in five, though small ones can be far off."}, "notes": ["The gradients are for atoms at rest. Vzz is the tensor's principal value of largest size. A coupling is the size of eQVzz/h, for the isotope's tabulated quadrupole moment Q (Stone, IAEA, INDC(NDS)-0833, 2021). A site's number counts its element's sites in the structure's order.", "Spin–orbit coupling is left out, which can move the gradients at and beside Sn. In our tests it moved some heavy elements' by next to nothing, and Bi's in Bi₂Se₃ by over half.", "The remaining notes are on the crystal's structure and ground state.", "r²SCAN puts grey tin, the reference for Sn, about 0.1 eV per atom too far below white tin, the metal (against the real difference in Mehl et al., arXiv:2010.07168). So a metal's formation energy can be about 0.1 eV too high for each Sn atom, as our fit to measured intermetallics also finds, with a wide scatter. That changes its energy above the hull only where elemental Sn is a competing phase."], "caution": "Some of these results are doubtful; see the notes after them.", "values": {"sites": {"Ba1": {"Vzz_1e21_V_per_m2": -0.02}, "Ba2": {"Vzz_1e21_V_per_m2": 1.32, "asymmetry": 0.0, "Vzz_axis": "along c", "isotope": "137Ba", "quadrupole_coupling_size_MHz": 7.53, "highest_NQR_line_MHz": 3.77}, "Sn1": {"Vzz_1e21_V_per_m2": 10.5, "asymmetry": 0.26}, "Sn2": {"Vzz_1e21_V_per_m2": 7.4, "asymmetry": 0.07}}}, "structure": {"cell": {"a": 7.323, "c": 33.354}, "sites": [["Ba", "6c", 0, 0, 0.1319], ["Ba", "6c", 0, 0, 0.2882], ["Sn", "18h", 0.135, 0.865, 0.4582], ["Sn", "18h", 0.145, 0.855, 0.0392]], "relaxed_in": "r²SCAN", "starting_structure": "a guess, made by putting other elements into another crystal's structure, and relaxing or resizing it with learned potentials"}, "ground_state": {"method": "r²SCAN", "program": "dft", "energy_above_hull_meV_per_atom": 68, "magnetic_order": "none"}, "notes_on_the_results": {"notes": ["At Ba1, a coarser mesh of k-points changes the gradient by 108%.", "At Ba2, a coarser mesh of k-points changes the gradient by 6%.", "At Sn1 and Sn2, a coarser mesh of k-points may change the gradient by up to a quarter, or by 0.04 × 10²¹ V/m² where it is small.", "At Ba1 the asymmetry comes out as 0.00, with Vzz along c, and 137Ba's coupling and highest NQR line as 0.122 and 0.061 MHz. Only Vzz is given as a value, and it shows only that the gradient is near zero, since in a metal so small a one may be mostly the k-mesh's noise.", "The remaining notes are on the crystal's structure and ground state.", "Another structure of this formula, a measured one (COD 1508415) in space group P6_3/mmc, lies 41 meV per atom below the crystal."]}, "run_times": {"this_property": ["r²SCAN single point with electric field gradients, 2 runs (16 atoms): 6 s (196 k-points) and 24 s (392 k-points) on 16 vCPUs."]}}